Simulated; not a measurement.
{"formula": "CrRh2Cu", "space_group": "P4/mmm", "property": "magnetic moments under pressure", "method": {"name": "r²SCAN, from cells of slightly less and more volume with the shape and atoms relaxed, at 0 K", "program": "dft", "known_error": "In our tests of r²SCAN on three strongly magnetic metals, the net moment's fall with pressure was within 12% of the measured one in two of them, but three times too small in YFe₂, and in 29 crystals whose d ln m/d ln V was 1 or more, another meta-GGA found no magnetic order in half, and typically differed by a factor of two in the rest."}, "notes": ["The remaining notes are on the crystal's structure and ground state.", "r²SCAN puts the magnetic metals Cr, Fe and Co too low in energy beside many of their compounds, so one that has been made can seem unstable, most of all where that element is among its competing phases.", "r²SCAN can give a metal moments that are too large, or that the real one lacks, and can choose the wrong order."], "values": {"log_moment_slope_with_log_volume": 1.41, "hydrostatic_bulk_modulus_GPa": 201}, "structure": {"cell": {"a": 2.708, "c": 7.138}, "sites": [["Cr", "1a", 0, 0, 0], ["Rh", "2h", 0.5, 0.5, 0.2484], ["Cu", "1b", 0, 0, 0.5]], "relaxed_in": "r²SCAN", "starting_structure": "a calculated one from the Alexandria database"}, "ground_state": {"method": "r²SCAN", "program": "dft", "energy_above_hull_meV_per_atom": 56, "magnetic_order": "antiferromagnetic"}, "notes_on_the_results": {"notes": ["With 2% less and more volume (steps of 0.02 in ln V), and the shape and atoms relaxed, in the same magnetic order, the pressure changes by +4.21 and −3.81 GPa, which is a bulk modulus of 201 GPa. Each 1% of volume changes a by 0.31% and c by 0.37%.", "The integral of the spin density's size, which is 0.81 μB per atom, changes by −2.87% when squeezed and by +2.79% when stretched, so d ln m/d ln V is 1.41."]}, "run_times": {"this_property": ["r²SCAN relaxation in a fixed cell, 7 runs (16 atoms, 484 k-points, spin-polarised): from 30 s (1 step) to 71 s (2 steps) on 16 vCPUs, summing to 5.3 min."]}}